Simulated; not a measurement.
{"formula": "NpSbBr6", "space_group": "C2", "property": "refractive index and optical absorption", "method": {"name": "r²SCAN+rVV10 by independent particles, moved to HSE06's gap, without excitons, local fields, phonons or spin–orbit coupling", "program": "dft", "known_error": "We have no test on magnets, and in our tests on 54 other crystals with direct gaps over 1.2 eV, it missed the refractive index measured below the gap by 3% on average."}, "notes": ["Spin–orbit coupling, which is left out, splits a partly filled f shell, and may change the gap and this spectrum markedly.", "The onsets share the error of HSE06's gap. We have no test on such magnets, and in our tests on four magnetic dioxides of actinides HSE06 missed the measured gap by 0.3 eV on average.", "The remaining notes are on the crystal's structure and ground state.", "A partly filled 5f shell has several states in r²SCAN, and a calculation can end in one that is up to 0.1 eV per atom above the lowest, with another gap and another ranking of the magnetic orders.", "The ground state's moments on neptunium are the spins alone, without the orbital moments that spin–orbit coupling brings. The real moments on neptunium, and their order, may be quite different, or they may vanish.", "r²SCAN puts the filled 5f levels of neptunium too high and the empty ones too low, so the real gap may be much wider than r²SCAN's, as it was by 1.5 to 2 eV in our tests of three dioxides.", "With spin–orbit coupling a gap in r²SCAN+rVV10 is usually too narrow, so it needn't be nearer the real one than the gap without.", "r²SCAN+rVV10 can choose the wrong magnetic order, or give one to a crystal that really has none."], "caution": "The crystal's structure or ground state is in some doubt; see the notes after the results.", "values": {"refractive_index_at_long_wavelengths": 2.05, "electronic_permittivity": 4.19, "refractive_index_at_589_nm": 2.13, "refractive_index_at_589_nm_by_polarisation": {"nearly perpendicular to the ab plane": 2.07, "at 30° from a": 2.14, "at 30° from b": 2.17}, "birefringence_at_long_wavelengths": 0.076, "birefringence_at_589_nm": 0.091, "abbe_number": 18, "onset_of_direct_absorption_at_1_per_μm_eV": 3.5, "onset_above_band_gap_eV": 0.32, "onset_of_direct_absorption_at_10_per_μm_eV": 3.99, "direct_absorption_at_589_nm_per_μm": 0, "efficiency_of_an_ideal_solar_cell_0.5_μm_thick_by_direct_absorption_percent": 1.3}, "structure": {"cell": {"a": 7.188, "b": 12.534, "c": 6.726, "beta": 110.87}, "sites": [["Np", "2a", 0, 0, 0], ["Sb", "2a", 0, 0.3319, 0], ["Br", "4c", 0.2375, 0.1712, 0.2584], ["Br", "4c", 0.2422, 0.3336, 0.7514], ["Br", "4c", 0.2517, 0.9923, 0.7456]], "relaxed_in": "r²SCAN+rVV10", "starting_structure": "a calculated one from the Open Quantum Materials Database"}, "ground_state": {"method": "r²SCAN+rVV10", "program": "dft", "energy_above_hull_meV_per_atom": 55, "magnetic_order": "antiferromagnetic", "kind_of_order_is_decided_in_this_method": false}, "notes_on_the_results": {"notes": ["Every transition is moved up by 1.39 eV, which makes the least direct gap 3.26 eV, as in HSE06. The band gap in HSE06 is 3.18 eV, and without phonons nothing is absorbed between the two.", "The transition across r²SCAN+rVV10's least direct gap is forbidden or nearly so: its Kane energy 2|p|²/m is under 0.01 eV. The first transition at that point whose mean Kane energy is 1 eV or more lies 1.73 eV higher.", "Some polarisation reaches 1 per μm at 3.47 eV, and at 3.76 eV all of them do, a spread of 0.30 eV. The first polarisation lies at 48° from c and the last at 13° from c, 43° apart. In between, the strongest absorption falls back to 1.1 per μm, at 3.57 eV.", "Up to 10 eV, the mean ε₂, smoothed by 0.1 eV, has peaks of 0.96 at 4.0 eV, 8.0 at 5.2 eV and 8.2 at 6.8 eV.", "Sunlight (AM1.5G) offers 1.1 mA/cm² above the band gap of 3.18 eV, of which a film 500 nm thick on a mirror, with no reflection at its front, absorbs 0.5 by direct transitions. With only the radiative loss of a perfect absorber with that gap, a film's efficiency would be 1.3%.", "In a magnet one shift for all transitions is crude, and those within an ion's own shell, which colour many such crystals, are missing. Its magnetic order, with its orbitals, has less symmetry than the given structure, and so adds to any difference between polarisations. Domains, or warmth, would average that part out. Local fields would lower the index and the absorption most for light polarised perpendicular to its layers. In our tests on four layered semiconductors, that index less the one within the layers was 0.2 to 0.6 too high, so a large birefringence may be half the real one, and a small one many times too small or of the wrong sign. With Np, spin–orbit coupling could lower the edge by anything from almost nothing to about 1.2 eV, and no value from this spectrum is corrected for that. If p, d or f levels of Np and Sb form a band edge, spin–orbit coupling mixes them, which can brighten a weak or forbidden transition, though not one that parity forbids, and can shrink the spread between polarisations. r²SCAN+rVV10 misplaces the f levels of Np, so the transitions from or to them are unreliable.", "The remaining notes are on the crystal's structure and ground state.", "In its magnetic order, a distortion strains the crystal by up to 0.9% and shifts atoms by up to 0.04 Å, which is averaged out in the structure that is given.", "Its orders lie further apart than couplings of spins could put them, mostly by their fillings of the 5f orbitals, so the order is in doubt."]}, "run_times": {"this_property": ["HSE06 single point with band energies, 2 runs (16 atoms, 18 k-points, bands at 7 k-points, spin-polarised): 7.4 to 8.7 min each on 32 vCPUs.", "PBEsol+U single point, 2 runs (16 atoms, 4 k-points, spin-polarised): 16 s to 3.9 min each on 4 vCPUs (Intel Xeon).", "PBEsol+U search for the lowest filling of the orbitals (16 atoms, 4 k-points, spin-polarised, light settings): 3.6 min on 4 vCPUs (Intel Xeon).", "r²SCAN+rVV10 single point with independent-particle optics, 2 runs (16 atoms, 80 k-points, spin-polarised): 18 min (1 k-point for the optics, 57 empty bands) and 48 min (121 empty bands, k·p interpolation between the k-points) on 16 vCPUs (Intel Xeon).", "Together these used 27 vCPU-hours."]}}